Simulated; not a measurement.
{"formula": "TlPu(CO3)2", "space_group": "C2/c", "property": "magnetic ground state among collinear orders", "method": {"name": "r²SCAN", "program": "dft", "known_error": "On compounds of Ce, Yb and the actinides in our tests, it told rightly whether a magnet has a net moment or is an antiferromagnet in 29 of 41, and gave moments to 30 of 43 that have no magnetic order."}, "notes": ["The moments are spins alone, and a site's is that within a sphere whose radius is about 0.4 of its atom's shortest bond.", "The values with spin–orbit coupling rest on a further run, with no atom moved and the spins started along c. All the others leave it out. A small change in an actinide's spin doesn't show that the coupling matters little.", "A partly filled 5f shell has several states in r²SCAN, and a calculation can end in one that is up to 0.1 eV per atom above the lowest, with another gap and another ranking of the magnetic orders.", "The moments on plutonium are the spins alone, without the orbital moment, which opposes the spin and is usually as large or larger. The real moments on plutonium, and their order, may be quite different, or they may vanish. With five 5f electrons plutonium's real moment is about 1 μB at most, and with six it is zero, so a larger spin here doesn't mean a larger real moment.", "r²SCAN puts the filled 5f levels of plutonium too high and the empty ones too low, so the real gap may be much wider than r²SCAN's, as it was by 1.5 to 2 eV in our tests of three dioxides.", "With spin–orbit coupling a gap in r²SCAN is usually too narrow, so it needn't be nearer the real one than the gap without."], "caution": "Some of these results are doubtful; see the notes after them.", "values": {"magnetic_order": "antiferromagnetic", "kind_of_order_is_decided_in_this_method": true, "net_moment_μB_per_formula_unit": 0.0, "site_moments_μB": {"Pu": [4.45, -4.45]}, "with_spin_orbit": {"sizes_of_spin_moments_μB": {"Pu": 4.29}}, "without_it_on_the_same_k_points": {"sizes_of_spin_moments_μB": {"Pu": 4.45}}, "list_of_orders": [{"order": "the ground state's order (spins opposed in all of the Pu–Pu pairs at 4.14 Å, none at 5.35 Å and all at 6.60 Å)", "energy_meV_per_magnetic_atom": -2.0}, {"order": "spins opposed in all of the Pu–Pu pairs at 4.14 Å, half at 5.35 Å and half at 6.60 Å", "energy_meV_per_magnetic_atom": -1.4}, {"order": "spins opposed in half of the Pu–Pu pairs at 4.14 Å, none at 5.35 Å and half at 6.60 Å", "energy_meV_per_magnetic_atom": -1.0}, {"order": "spins opposed in all of the Pu–Pu pairs at 4.14 Å, all at 5.35 Å and none at 6.60 Å", "energy_meV_per_magnetic_atom": -0.8}, {"order": "parallel spins", "energy_meV_per_magnetic_atom": 0}]}, "structure": {"cell": {"a": 8.973, "b": 9.691, "c": 7.118, "beta": 111.29}, "sites": [["Tl", "4e", 0, 0.1129, 0.25], ["Pu", "4e", 0, 0.6086, 0.25], ["C", "8f", 0.2265, 0.3824, 0.256], ["O", "8f", 0.0867, 0.3814, 0.1113], ["O", "8f", 0.1732, 0.2137, 0.7253], ["O", "8f", 0.2435, 0.0161, 0.6196]], "relaxed_in": "r²SCAN", "starting_structure": "a calculated one from the Alexandria database"}, "ground_state": {"method": "r²SCAN", "program": "dft", "energy_above_hull_meV_per_atom": 0}, "notes_on_the_results": {"notes": ["By their coarse meshes of k-points, the list's energies can be several meV off.", "Spins are opposed in all of the Pu–Pu pairs at 4.13 Å and in none at 5.36 Å. The spins form alternating (1 0 −1) layers, 3.2 Å apart.", "This is the lowest state found from ten collinear starts. The list's distances and energies, per Pu, are from rougher runs with fewer k-points, on the structure relaxed from parallel spins. With the two compared states relaxed and with the full k-points, this state lies 2.0 meV per Pu below parallel spins. The list leaves out further states, from −0.4 up.", "The ground state's band edges weren't searched for again with spin–orbit coupling, so its gap with that may be too wide."]}}